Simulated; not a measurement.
{"subject": "Diffusion of one In adatom on bare TiN(111), ending in Ti", "series": ["Adatoms on bare TiN(111), ending in Ti, in which the adatom changes", "In adatoms on bare faces of compounds and semiconductors, in which the substrate changes"], "substrate": "The cell has Ti₄₈N₃₆O₁₂ and one adatom, in 10.35 × 10.35 Å at 120°, and is 23.7 Å high. The slab was cut from the bulk crystal, with 7 atomic layers, of which 4 are Ti. The lowest 3 are held at the bulk's places. A held layer of O covers its back. Its lattice constants are r²SCAN+rVV10's. This slab's lowest state is magnetic in r²SCAN+rVV10, and more weakly so in RPBE, which wasn't checked against a measurement. In rev-vdW-DF2 the slab's moments of over 0.3 μB are all parallel. The clean slab was relaxed in each semilocal method, also from one random shake, which found nothing lower by over 0.02 eV.", "method": {"rev-vdW-DF2": "Plane-wave PAW in the DFT code, with a cutoff of 510 eV (the middle of a smooth one), 3 × 3 k-points centred on Γ, Gaussian smearing of 0.15 eV extrapolated to zero, and a dipole correction. Spin is collinear, with a free moment. Each site and saddle is converged to 0.03 eV/Å on DFT's own forces, and each saddle's DFT curvature along its path is negative or nearly zero, unless a doubt says otherwise. Forces had an SCF tolerance of 1e-6 eV an atom, which is looser than the default. Each energy had the default, and the program's search for lower electronic states. In a magnetic slab that search keeps the order of the slab's moments.", "r²SCAN+rVV10": "Converged in the same way in the same cell, with a cutoff of 570 eV. Its points began at rev-vdW-DF2's, and it had no search of its own for other sites or paths.", "RPBE": "Converged in the same way in the same cell, with a cutoff of 510 eV. Its points began at rev-vdW-DF2's, and it had no search of its own for other sites or paths.", "search": "The learned potential PET-MAD-S v1.6.0 and then PET-OMAD-S v1.0.0, corrected to this case's 163 rev-vdW-DF2 points, proposed the structures. From 6 unlike places it found 3 sites and traced 3 paths between sites. Exchange with the surface's atoms isn't covered. Every energy here is DFT's, but which sites a saddle joins, and the stability of each point in other directions, rest on that corrected potential.", "left_out": "The energies have no zero-point or thermal part, and no spin–orbit coupling. The cell is neutral, and the surface has no defects but those named."}, "known_errors": ["Against 87 measured barriers on flat faces, mostly of metals, r²SCAN+rVV10's median error is 26% (0.08 eV), more often too high than too low, which misses our mark of 20%. Between cases that share an adatom or a substrate and differ by over 0.1 eV, it has the right order in 169 of 186 pairs, with a mean error of 47% of the mean difference. The measurements have errors too, and those of different laboratories sometimes differ severalfold. Only 9 of them aren't on metals (Ge(001), Si(001), TiO2(110), graphene), and there the median error is 31% (0.09 eV), or 26% in PBEsol.", "Against 26 measured adsorption energies of metal atoms, nearly all on metals, r²SCAN+rVV10's median error is 26% (0.53 eV; always guessing the measured median gives 15%), and it binds too strongly in 21. That misses our mark of 10%.", "A harder search from other starts, begun on another potential, was made for 19 random cases of this sort (4 slower ones, on the less symmetric faces above all, had not ended, and may do worse). It changed 1 of 18 barriers by over 0.03 eV (+0.12 eV), and 3 more had a value in only one of the searches. Rearranged structures are only met by chance, and it met one over 0.1 eV below the usual search's lowest in 4 of those cases. In one its lowest site was 0.1 eV (3%) lower.", "Thicker or wider slabs of this sort weren't tried with an adatom."], "meanings": "An adsorption energy is from the clean slab and the free atom, and is negative where the atom binds. A barrier for hopping is the highest saddle on the lowest route that was found from the adatom's lowest site to a copy of it, less that site's energy. A structure counts as rearranged, and not as a site, if an atom of the slab has left its place, or if the adatom lies over 2 Å below where it would touch the slab from above (by covalent radii).", "doubts": ["Some of these results are doubtful; see the notes after them."], "energies_eV": {"barrier for hopping, in the easiest direction": {"rev-vdW-DF2": 0.094, "r²SCAN+rVV10": 0.078, "RPBE": 0.072}, "adsorption energy": {"rev-vdW-DF2": -3.061, "r²SCAN+rVV10": -3.271, "RPBE": -2.553}}, "agreement_between_methods": ["The barrier for hopping spans 0.022 eV among these 3 methods, or 27% of their mean size.", "The adsorption energy spans 0.718 eV among these 3 methods, or 24% of their mean size.", "They agree on the sign of each energy that more than one of them gives."], "rates_per_second": {"about": "At 25, 100, 250 and 400 °C, for crossing one copy of that saddle from the site that its barrier counts from, by transition-state theory with no tunnelling or recrossing. Every method takes rev-vdW-DF2's prefactors, which treat the adatom alone, on a held slab, as a quantum harmonic oscillator. The prefactors haven't been checked against measurements, and an error of 0.1 eV in a barrier changes a rate 49-fold at 25 °C and 5.6-fold at 400 °C.", "hopping, in the easiest direction": {"prefactor": "1.6e12, 1.6e12, 1.6e12, 1.6e12 (from vibrations of 1.4, 1.4 and 3.0 THz at the site, and 1.4 and 2.8 THz across the saddle)", "note": "The barrier is under 3 kT from 25 °C in RPBE, and from 100 °C in rev-vdW-DF2 and r²SCAN+rVV10. The motion is then no longer by separate hops, and the rate is only a scale.", "rev-vdW-DF2": "4.2e10, 8.7e10, 2.0e11, 3.2e11", "r²SCAN+rVV10": "7.8e10, 1.4e11, 2.9e11, 4.2e11", "RPBE": "9.8e10, 1.7e11, 3.3e11, 4.7e11", "fastest_over_slowest": "2.4, 2, 1.6, 1.5"}}, "routes_in_rev-vdW-DF2": {"barrier for hopping, in the easiest direction": "Routes of this height span the whole plane. On the corrected potential one of them has 2 moves, of 1.8 and 1.6 Å, and advances by (2.6, 1.5) Å."}, "sites_and_saddles_in_rev-vdW-DF2": {"lowest site": {"nearest_neighbours_A": "1 Ti at 2.86, 2 Ti at 2.87", "height_over_the_clean_slab's_outermost_atom_A": 2.28, "most_displaced_atom_of_the_slab": "Ti, by 0.03 Å", "adatom's_Bader_charge_e": -0.41, "adatom's_Hirshfeld_moment_muB_along_the_top_layer's": 0.05, "change_in_the_work_function_eV": -0.14, "atoms_around_the_adatom_A": "In 0.00 0.00 0.00; Ti -1.72 0.00 -2.29; Ti 0.86 -1.49 -2.29; Ti 0.86 1.49 -2.29; N -0.86 -1.49 -3.40; N -0.86 1.50 -3.40; N 1.73 0.00 -3.40; Ti -1.71 -2.97 -2.27; Ti -1.71 2.97 -2.27; Ti 3.43 0.00 -2.27"}, "saddle of the hop": {"energy_over_the_lowest_site_eV": 0.094, "nearest_neighbours_A": "2 Ti at 2.82", "height_over_the_clean_slab's_outermost_atom_A": 2.35, "most_displaced_atom_of_the_slab": "N, by 0.05 Å", "adatom's_Bader_charge_e": -0.29, "adatom's_Hirshfeld_moment_muB_along_the_top_layer's": 0.05, "change_in_the_work_function_eV": -0.14, "adatom's_rough_share_of_the_motion_along_the_path": 0.99, "atoms_around_the_adatom_A": "In 0.00 0.00 0.00; Ti -0.03 -1.49 -2.39; Ti -0.03 1.49 -2.39; Ti 2.51 0.00 -2.33; Ti -2.60 0.00 -2.32; N 0.82 0.00 -3.50; N -1.77 -1.50 -3.46; N -1.77 1.50 -3.46"}, "other site 1": {"energy_over_the_lowest_site_eV": 0.026, "nearest_neighbours_A": "3 Ti at 2.88", "height_over_the_clean_slab's_outermost_atom_A": 2.3, "most_displaced_atom_of_the_slab": "N, by 0.05 Å", "adatom's_Bader_charge_e": -0.31, "adatom's_Hirshfeld_moment_muB_along_the_top_layer's": 0.04, "change_in_the_work_function_eV": -0.13, "atoms_around_the_adatom_A": "In 0.00 0.00 0.00; Ti 1.71 0.00 -2.32; Ti -0.86 -1.48 -2.32; Ti -0.86 1.48 -2.32; N 0.00 0.00 -3.46; Ti 1.72 2.97 -2.29; Ti 1.72 -2.97 -2.29; Ti -3.44 0.00 -2.29"}}, "clean_surface": {"work_function_eV": {"rev-vdW-DF2": 4.71, "r²SCAN+rVV10": 4.57, "RPBE": 4.34}, "top_layer's_d_band_centre_from_the_Fermi_level_eV": {"rev-vdW-DF2": {"Ti": 1.06}}, "largest_Hirshfeld_moment_of_an_atom_muB": {"rev-vdW-DF2": 0.62, "r²SCAN+rVV10": 0.79, "RPBE": 0.7}}, "free_atom": {"moment_muB": {"rev-vdW-DF2": 1.0, "r²SCAN+rVV10": 1.0, "RPBE": 1.0}}, "notes_on_the_results": {"doubts": ["The search in rev-vdW-DF2 ended with a site or path that DFT hadn't converged and that might change a barrier.", "For the saddle of the hop, the program warned in rev-vdW-DF2 that it couldn't confirm the electronic state as the lowest.", "For the saddle of the hop and other site 1, the program warned in r²SCAN+rVV10 that it couldn't confirm the electronic state as the lowest.", "For the saddle of the hop, the program warned in RPBE that it couldn't confirm the electronic state as the lowest."]}, "run_times": ["r²SCAN+rVV10 relaxation of a clean slab (96 atoms): 1,383 s on 16 vCPUs (AMD EPYC).", "rev-vdW-DF2 relaxation of a clean slab, 2 runs (96 atoms): 55 to 459 s each on 16 vCPUs (AMD EPYC).", "search for sites and paths on the learned potential PET-MAD-S v1.6.0 (97 atoms): 102 s on 8 vCPUs (AMD EPYC).", "rev-vdW-DF2 single points that steer the search in the DFT code, 7 runs (97 atoms): 143 to 508 s each on 16 vCPUs (AMD EPYC, Intel Xeon).", "search for sites and paths on the learned potential PET-OMAD-S v1.0.0, corrected to the DFT points so far, 12 runs (97 atoms): 140 to 741 s each on 8 vCPUs (AMD EPYC, Intel Xeon).", "rev-vdW-DF2 points that settle a minimum, and its search for lower states, in the DFT code, 3 runs (97 atoms): 1,625 to 2,087 s each on 16 vCPUs (AMD EPYC, Intel Xeon).", "rev-vdW-DF2 points that settle a saddle, and its search for lower states, in the DFT code, 7 runs (97 atoms): 1,212 to 9,477 s each on 16 vCPUs (AMD EPYC, Intel Xeon).", "rev-vdW-DF2 points that settle a saddle, and its search for lower states, in the DFT code, 7 runs (97 atoms): 105 to 221 s each on one H100.", "rev-vdW-DF2 single point of a clean slab, with the search for lower states, in the DFT code (96 atoms): 538 s on 16 vCPUs (AMD EPYC).", "rev-vdW-DF2 states of a free atom in the DFT code (1 atoms): 142 s on 8 vCPUs (AMD EPYC).", "rev-vdW-DF2 single points for the adatom's vibrations in the DFT code, 2 runs (97 atoms): 35 to 37 s each on one H100.", "r²SCAN+rVV10 single point of a clean slab, with the search for lower states, in the DFT code (96 atoms): 1,180 s on 16 vCPUs (AMD EPYC).", "r²SCAN+rVV10 states of a free atom in the DFT code (1 atoms): 224 s on 8 vCPUs (AMD EPYC).", "r²SCAN+rVV10 points that settle a saddle, and its search for lower states, in the DFT code (97 atoms): 138 s on one H100.", "r²SCAN+rVV10 points that settle a minimum, and its search for lower states, in the DFT code, 2 runs (97 atoms): 56 to 236 s each on one H100.", "RPBE relaxation of a clean slab, 2 runs (96 atoms): 45 to 466 s each on 16 vCPUs (AMD EPYC).", "RPBE single point of a clean slab, with the search for lower states, in the DFT code (96 atoms): 516 s on 16 vCPUs (AMD EPYC).", "RPBE states of a free atom in the DFT code (1 atoms): 85 s on 8 vCPUs (Intel Xeon).", "RPBE points that settle a saddle, and its search for lower states, in the DFT code (97 atoms): 122 s on one H100.", "RPBE points that settle a minimum, and its search for lower states, in the DFT code, 2 runs (97 atoms): 122 to 126 s each on one H100."]}